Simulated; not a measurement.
{"formula": "Rh2NbSn", "space_group": "I4/mmm", "property": "a calculation that gave no result", "of": {"calculation": "magnetocrystalline anisotropy", "settings": {"functional": "r2SCAN", "self-consistent": false}}, "method": {"name": "magnetocrystalline anisotropy, for the crystal as relaxed in r²SCAN", "program": "dft"}, "caution": "The crystal's structure or ground state is in some doubt; see the notes after the results.", "structure": {"cell": {"a": 4.111, "c": 7.633}, "sites": [["Rh", "4d", 0, 0.5, 0.25], ["Nb", "2a", 0, 0, 0], ["Sn", "2b", 0, 0, 0.5]], "relaxed_in": "r²SCAN", "starting_structure": "a calculated one, made by putting other elements into a structure from the Materials Project or the Crystallography Open Database and relaxing it with the learned potential PET-OMat"}, "ground_state": {"method": "r²SCAN", "program": "dft", "energy_above_hull_meV_per_atom": 65, "magnetic_order": "ferromagnetic", "kind_of_order_is_decided_in_this_method": false}, "notes_on_the_results": {"notes": ["The anisotropy is not settled, since the spins' response to spin–orbit coupling could not be solved.", "The remaining notes are on the crystal's structure and ground state.", "The magnetic order is undecided, since the lowest states are too close to rank with confidence. DFT often gives a metal weak moments that the real one lacks, so this one's may not be real."]}, "run_times": {"this_calculation": ["r²SCAN single point with force-theorem magnetic anisotropy, stopped by an error (4 atoms, 600 k-points, spin-polarised): 11 s on 16 vCPUs (AMD EPYC)."]}}